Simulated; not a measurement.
{"formula": "BaCo2(AsO4)2", "space_group": "P-1", "property": "magnetic ground state among collinear orders", "method": {"name": "r²SCAN+U (U = 2.3 eV on Co)", "program": "dft", "known_error": "On oxides and halides with a U in our tests, it told rightly whether a magnet has a net moment or is an antiferromagnet in 158 of 184, missed measured ordered moments by 0.3 μB on average, and gave an order to 10 of 11 that really have none. Its competing phases and elements may have used any of our builds. Put on one zero, their energies agreed within 0.13 meV per atom in nine of ten, but about one magnetic run in fifty ended in another state."}, "notes": ["The moments are spins alone, and a site's is that within a sphere whose radius is about 0.4 of its atom's shortest bond.", "A label such as O1 counts that element's sites, in the structure's order.", "In our tests on oxides, the gap in r²SCAN with a U missed measured ones by 0.5 eV on average, and was about as often too wide as too narrow."], "caution": "Some of these results are doubtful; see the notes after them.", "values": {"magnetic_order": "antiferromagnetic", "kind_of_order_is_decided_in_this_method": true, "net_moment_μB_per_formula_unit": 0.0, "site_moments_μB": {"Co": [2.57, -2.57], "O1": [0.03, -0.03], "O3": [0.03, -0.03], "O4": [0.06, -0.06]}, "list_of_orders": [{"order": "the ground state's order (spins opposed in none of the Co–Co pairs at 3.08 Å, none at 4.14 Å, none at 5.17 Å and 1/3 at 5.40 Å)", "energy_meV_per_magnetic_atom": -2.5}, {"order": "spins opposed in all of the Co–Co pairs at 3.08 Å, all at 4.14 Å, none at 5.17 Å and 2/3 at 5.40 Å", "energy_meV_per_magnetic_atom": -2.5}, {"order": "spins opposed in none of the Co–Co pairs at 3.08 Å, all at 4.14 Å, all at 5.17 Å and 2/3 at 5.40 Å", "energy_meV_per_magnetic_atom": -2.3}, {"order": "spins opposed in all of the Co–Co pairs at 3.08 Å, none at 4.14 Å, all at 5.17 Å and 1/3 at 5.40 Å", "energy_meV_per_magnetic_atom": -2.3}, {"order": "parallel spins", "energy_meV_per_magnetic_atom": 0}]}, "structure": {"cell": {"a": 5.393, "b": 5.602, "c": 6.804, "alpha": 76.73, "beta": 83.56, "gamma": 62.89}, "sites": [["Ba", "1a", 0, 0, 0], ["Co", "2i", 0.3098, 0.236, 0.3372], ["As", "2i", 0.3492, 0.3974, 0.7642], ["O", "2i", 0.0802, 0.7074, 0.6915], ["O", "2i", 0.3277, 0.2762, 0.0112], ["O", "2i", 0.3457, 0.585, 0.2864], ["O", "2i", 0.3542, 0.1538, 0.6453]], "relaxed_in": "r²SCAN+U (U = 2.3 eV on Co)", "starting_structure": "a calculated one from the Open Quantum Materials Database"}, "ground_state": {"method": "r²SCAN+U", "program": "dft", "energy_above_hull_meV_per_atom": 72}, "notes_on_the_results": {"notes": ["By their coarse meshes of k-points, the list's energies can be several meV off.", "The crystal lies 72 meV per atom above another structure of this formula, a measured one (COD 2219457) in space group R-3.", "Spins are parallel out to 5.24 Å, and opposed in 1/3 of the Co–Co pairs at 5.40 Å and in all at 5.55 Å. The spins form (001) layers 2.2 to 4.5 Å apart, two up and two down.", "This is the lowest state found from 17 collinear starts. The list's distances and energies, per Co, are from rougher runs with fewer k-points, on the structure relaxed from parallel spins. With the full k-points, and relaxed only where that promised a gain, this state lies 2.5 meV per Co below parallel spins. Relaxing this order promised next to no gain, so its structure is the one to which the parallel start relaxed. The list leaves out further states, from −2.2 up.", "The electrons with a U may settle in several states, and this is the lowest that a search found in this cell."]}}